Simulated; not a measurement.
{"formula": "CsOsO3N", "space_group": "Pnma", "property": "band gap under pressure", "method": {"name": "r²SCAN, from cells of slightly less and more volume with the shape and atoms relaxed, at 0 K", "program": "dft", "known_error": "In our tests of r²SCAN on nine mostly stiff crystals without moments, the gap's dE/d ln V was on average 1.0 eV from the measured one and its dE/dP 7 meV per GPa, though a soft crystal's error per GPa can be many times that."}, "notes": ["The slopes leave out spin–orbit coupling, which can change them.", "The remaining notes are on the crystal's structure and ground state.", "The gap in r²SCAN is typically 20 to 30% too narrow, by our tests."], "caution": "Some of these results are doubtful; see the notes after them.", "structure": {"cell": {"a": 8.431, "b": 7.274, "c": 8.076}, "sites": [["Cs", "4c", 0.1343, 0.25, 0.1568], ["Os", "4c", 0.1219, 0.25, 0.6601], ["O", "4c", 0.4655, 0.25, 0.9807], ["O", "8d", 0.12, 0.0537, 0.7837], ["N", "4c", 0.2918, 0.25, 0.5519]], "relaxed_in": "r²SCAN", "starting_structure": "a measured one from the Crystallography Open Database"}, "values": {"gap_slope_with_pressure_meV_per_GPa": -56.2, "gap_slope_with_log_volume_eV": 0.99, "least_direct_gap_slope_with_log_volume_eV": 0.76, "hydrostatic_bulk_modulus_GPa": 17.7}, "ground_state": {"method": "r²SCAN", "program": "dft", "energy_above_hull_meV_per_atom": 112, "band_gap_eV": 3.33, "band_gap_with_spin_orbit_eV": 3.29, "magnetic_order": "none"}, "notes_on_the_results": {"notes": ["With 2% less and more volume (steps of 0.02 in ln V), and the shape and atoms relaxed, the pressure changes by +0.38 and −0.33 GPa, which is a bulk modulus of 17.7 GPa. Each 1% of volume changes a by 0.33%, b by 0.31% and c by 0.36%.", "The r²SCAN gap changes by −20 meV when squeezed and by +20 meV when stretched, so dE/d ln V is 0.99 eV and dE/dP is −56.2 meV per GPa.", "The least direct gap changes by −15 meV when squeezed and by +15 meV when stretched, so its dE/d ln V is 0.76 eV and its dE/dP is −43.0 meV per GPa.", "A slope of under 1 eV in the volume is within the method's error, so even its sign is unsure."]}, "run_times": {"this_property": ["r²SCAN relaxation in a fixed cell, 8 runs (24 atoms, 96 k-points): from 19 s (1 step) to 57 s (4 steps) on 16 vCPUs (Intel Xeon), summing to 4.3 min.", "r²SCAN single point with band energies, 3 runs (24 atoms, 24 k-points, bands at 39 k-points): 12 to 16 s each on 16 vCPUs (Intel Xeon), summing to 42 s.", "Together these used 80 vCPU-minutes."]}}